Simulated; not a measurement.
{"formula": "Rb4Y3NpS8", "space_group": "R-3m", "property": "magnetic ordering temperature, exchange couplings and magnons", "method": {"name": "r²SCAN+rVV10 fit to collinear orders' energies, with a classical Monte Carlo", "program": "The DFT code and UppASD 6.0.2", "known_error": "Our tests had too few crystals with such spins to give its error."}, "notes": ["These values belong to the calculated collinear order, which may well not be the real one, and another order would have others.", "The couplings are from the energies of collinear orders, with the relaxed crystal held. 6 runs were made, in cells of up to 32 atoms. The k-meshes have 24 to 25 points.", "The Curie–Weiss temperature is much rougher than an ordering temperature, and can have the wrong sign where couplings compete.", "With the same couplings, quantum spins S would have mean-field and Curie–Weiss temperatures (S + 1)/S times as large as these classical ones.", "The remaining notes are on the crystal's structure and ground state.", "A partly filled 5f shell has several states in r²SCAN, and a calculation can end in one that is up to 0.1 eV per atom above the lowest, with another gap and another ranking of the magnetic orders.", "The ground state's moments on neptunium are the spins alone, without the orbital moments that spin–orbit coupling brings. The real moments on neptunium, and their order, may be quite different, or they may vanish.", "r²SCAN puts the filled 5f levels of neptunium too high and the empty ones too low, so the real gap may be much wider than r²SCAN's.", "With spin–orbit coupling a gap in r²SCAN+rVV10 is usually too narrow, so it needn't be nearer the real one than the gap without.", "r²SCAN+rVV10 can choose the wrong magnetic order, or give one to a crystal that really has none."], "caution": "Some of these results are doubtful; see the notes after them.", "values": {"curie_temperature_K": null}, "structure": {"cell": {"a": 8.16, "c": 22.809}, "sites": [["Rb", "3a", 0, 0, 0], ["Rb", "9e", 0.5, 0, 0], ["Y", "9d", 0.5, 0, 0.5], ["Np", "3b", 0, 0, 0.5], ["S", "6c", 0, 0, 0.2312], ["S", "18h", 0.1637, 0.8363, 0.1018]], "relaxed_in": "r²SCAN+rVV10", "starting_structure": "a calculated one from the Alexandria database"}, "ground_state": {"method": "r²SCAN+rVV10", "program": "dft", "energy_above_hull_meV_per_atom": 2, "magnetic_order": "ferromagnetic", "kind_of_order_is_decided_in_this_method": false}, "notes_on_the_results": {"notes": ["The fit is too poor for any of the figures below to be given as a value. Such a misfit comes from couplings of more than two spins, from orbitals that are filled differently in different orders, or from longer couplings than could be fitted.", "They are fitted to E = −Σ J e·e over pairs of unit vectors, so a positive J favours parallel spins. There are 2 couplings, out to 8.9 Å, which take in those of longer bonds. Of the couplings, 1 is too small to tell from none, and taken as none. The fit misses the energies by 3.0 meV per spin, where those energies span 8.5 meV per spin. The spins are Np 4.0 μB, by the orders' net moments. Spin–orbit coupling is left out, and the functional describes the f moments of Np badly, so what follows may be far from the truth.", "The chief couplings in meV, each with the first atom's number of such neighbours: Np–Np −1.07 (6 at 8.16 Å).", "All of one atom's couplings add up to: Np −6.39 meV.", "Cooled in UppASD, the model ends in a spiral or canted state, 4.8 meV per spin below this order. In that state the Np–Np pairs at 8.16 Å that are parallel in this order have a mean cosine of −0.50. The gain is under twice what the fit misses its own energies by, so it doesn't show which state is really lower.", "In a classical Monte Carlo (UppASD) the cooled state orders at 3.9 K, against 12 K in mean field. That state isn't the collinear order that was calculated. In one direction its order has next to no stiffness, since its layers or chains are hardly coupled or since couplings cancel, and a lone layer or chain of such spins never quite orders. So the Monte Carlo's figure is only an estimate: the temperature at which the order spreads across the finite sample that was simulated, or across one of its layers. Whether and where the real crystal orders would depend on its anisotropy and on quantum fluctuations, which are left out. The Curie–Weiss temperature is −25 K for these classical spins.", "The remaining notes are on the crystal's structure and ground state.", "The magnetic order is undecided, since the lowest states are too close to rank with confidence.", "The gap depends on the order: in r²SCAN+rVV10 and on the same k-points, another state, with opposed spins and no net moment, has a gap that is 0.09 eV wider."]}, "run_times": {"this_property": ["r²SCAN+rVV10 single point, 6 runs (32 atoms, spin-polarised): from 68 s (25 k-points) to 12 min (24 k-points) on 16 vCPUs, summing to 30 min.", "UppASD, classical Heisenberg Monte Carlo temperature scan with the model's ground state (1 spin and 3 couplings per cell, supercells of some thousands of spins): 22 s on 16 vCPUs (Intel Xeon).", "Together these used 8.1 vCPU-hours."]}}